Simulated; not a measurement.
{"formula": "LaB6", "space_group": "Pm-3m", "property": "relaxed structure and ground state", "method": {"name": "PBEsol", "program": "dft", "in_general": "The crystal is relaxed with density functional theory in a plane-wave PAW code, using PBEsol, a GGA functional, with spin. DFT starts from a learned potential's guess (PET-MAD or PET-OMat) where that lies near the starting structure, and from the starting structure too where the guess goes far. A few collinear magnetic orders are tried wherever a moment survives, and the relaxation keeps the starting symmetry unless such an order lowers it. All this is at 0 K, for perfectly ordered crystals, without zero-point energy, spin–orbit coupling, a Hubbard U or long-range dispersion forces."}, "structure": {"cell": {"a": 4.13}, "sites": [["La", "1a", 0, 0, 0], ["B", "6f", 0.1997, 0.5, 0.5]], "relaxed_in": "PBEsol", "starting_structure": "a measured one from the Crystallography Open Database", "before_relaxation": {"space_group": "Pm-3m", "cell": {"a": 4.157}, "sites": [["La", "1a", 0, 0, 0], ["B", "6f", 0.1985, 0.5, 0.5]]}}, "values": {"volume_Å3_per_atom": 10.06, "density_g_per_cm3": 4.8, "formation_energy_eV_per_atom": -0.564, "band_gap_eV": 0.0, "magnetic_order": "none"}, "measured": ["Measured at an unlisted temperature: a = 4.157 Å (source paper unknown; COD 2104747). The relaxed volume is 1.9% smaller. In the measured cell, the relaxed fractional coordinates put every atom within 0.01 Å of its measured place."], "notes_on_the_results": {"notes": ["Relaxed LaB₆: space group Pm-3m, 7 atoms in the primitive cell, 10.06 Å³ per atom, 4.80 g/cm³", "Neighbours: La has 24 B at 3.03 Å. B has 5 B (1 at 1.65 and 4 at 1.75 Å) and 4 La at 3.03 Å.", "Formation energy: −0.564 eV per atom, from double hcp La (space group P6_3/mmc) and α-rhombohedral B (space group R-3m).", "Magnetism: no moments survive from a start with parallel spins.", "Band gap (PBEsol): none, so it is a metal. The density of states at the Fermi level, averaged over about 0.1 eV, is 0.12 per eV per atom."]}, "run_times": {"this_calculation": ["PBEsol single point, 4 runs (7 atoms): from 2 s (128 k-points, spin-polarised) to 2 s (500 k-points, light settings) on 4 vCPUs (AMD EPYC), summing to 8 s.", "PBEsol relaxation (7 atoms, 500 k-points, 5 steps): 5 s on 4 vCPUs (AMD EPYC).", "PBEsol single point with band energies (7 atoms, 686 k-points, bands at 118 k-points): 2 s on 4 vCPUs (AMD EPYC).", "Together these used 60 vCPU-seconds."]}}